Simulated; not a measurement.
{"formula": "RbCaPSe4", "space_group": "P2_1/m", "property": "relaxed structure and formation energy", "method": {"name": "r²SCAN+rVV10", "program": "dft"}, "notes": ["A learned potential took the relaxation's first steps, and DFT finished it. No distortion of lower symmetry was looked for, except any that an order of spins or orbitals brings, so the crystal may be unstable against one.", "The hull is built from a list of measured and predicted phases of these elements, in the same method. Most of those were relaxed by a learned potential and then loosely by DFT, which in a few left the potential's cell as it was.", "A label such as Se1 counts that element's sites, in the structure's order.", "The formation energy is relative to bcc Rb, fcc Ca, black P (measured enthalpies usually start from red P or else from white P, which lies higher) and trigonal Se.", "Our list of phases has no other structure of this formula, so none was compared.", "The gap in r²SCAN+rVV10 is typically 20 to 30% too narrow, by our tests."], "values": {"formation_energy_eV_per_atom": -1.143, "energy_above_hull_meV_per_atom": 0, "cohesive_energy_eV_per_atom": 3.63, "band_gap_eV": 1.93, "gap_is_direct": false, "least_direct_gap_eV": 2.0, "density_g_per_cm3": 3.88, "volume_Å3_per_atom": 28.92, "magnetic_order": "none", "dimensions_of_bonding": 3, "is_polar": false, "nearest_neighbours_Å": {"P–Se": 2.2, "Ca–Se": 2.96, "Rb–Se": 3.43}, "neighbours": {"Rb": "8 Se at 3.43 to 3.63 Å [1 more Se at 4.25 Å]", "Ca": "8 Se (6 at 2.96 to 3.05 and 2 at 3.64 Å) [1 more Se at 4.04 Å]", "P": "4 Se (2 at 2.20 and 2 at 2.21 Å)", "Se1": "1 P at 2.20 Å, 3 Ca (1 at 2.96 and 2 at 3.64 Å) and 1 Rb at 3.43 Å", "Se2": "1 P at 2.20 Å, 1 Ca at 2.98 Å and 3 Rb (1 at 3.57 and 2 at 3.63 Å)", "Se3": "1 P at 2.21 Å, 2 Ca at 3.04 and 3.05 Å and 2 Rb at 3.52 and 3.54 Å"}, "shortest_distances_of_other_pairs_Å": {"Ca–P": 3.5, "Rb–P": 3.91}, "lowest_mixture_of_other_formulas": [{"formula": "Ca2P2Se6", "space_group": "P2_1/c", "share_of_atoms": 0.357, "formation_energy_eV_per_atom": -1.063, "structure_is_from": "the Materials Project"}, {"formula": "Rb4P2Se9", "space_group": "C2/c", "share_of_atoms": 0.357, "formation_energy_eV_per_atom": -0.794, "structure_is_from": "the Materials Project"}, {"formula": "CaSe", "space_group": "Fm-3m", "share_of_atoms": 0.143, "formation_energy_eV_per_atom": -2.337, "structure_is_from": "the Materials Project"}, {"formula": "Rb4P2Se6", "space_group": "P2_1/c", "share_of_atoms": 0.143, "formation_energy_eV_per_atom": -0.981, "structure_is_by_analogy": true}], "energy_above_that_mixture_meV_per_atom": -5}, "structure": {"cell": {"a": 6.708, "b": 6.961, "c": 9.134, "beta": 108.33}, "sites": [["Rb", "2e", 0.2365, 0.25, 0.434], ["Ca", "2e", 0.264, 0.25, 0.9496], ["P", "2e", 0.7026, 0.25, 0.8208], ["Se", "2e", 0.8975, 0.25, 0.0645], ["Se", "2e", 0.8942, 0.25, 0.6649], ["Se", "4f", 0.4912, -0.0014, 0.7792]], "relaxed_in": "r²SCAN+rVV10", "before_relaxation": {"source": "a calculated one from the Alexandria database", "space_group": "P2_1/m", "cell": {"a": 6.836, "b": 7.068, "c": 9.444, "beta": 107.91}, "sites": [["Rb", "2e", 0.2487, 0.25, 0.4359], ["Ca", "2e", 0.263, 0.25, 0.9508], ["P", "2e", 0.7044, 0.25, 0.8262], ["Se", "2e", 0.8971, 0.25, 0.0628], ["Se", "2e", 0.8968, 0.25, 0.675], ["Se", "4f", 0.4941, 0.0004, 0.786]]}}, "notes_on_the_results": {"notes": ["Through its 8 Se, Ca shares edges with 4 Ca and 4 P, and corners with 2 Ca. Through its 4 Se, P shares edges with 4 Ca. That count leaves out Rb.", "The relaxed crystal is itself among the listed phases, one from Alexandria.", "No moments survive from a start with parallel spins.", "The band gap is indirect, from Γ to the zone-boundary point k = (0.5, 0, 0). The least direct gap lies at the zone-boundary point k = (0.5, 0, 0). Here k is in the reciprocal axes of the conventional cell."], "on_the_method": {"known_error": "On compounds with a large volume per atom in our tests, it missed measured formation enthalpies by 0.06 eV per atom and volumes by 1.7% on average. Its competing phases and elements may have used any of our builds. Put on one zero, their energies agreed within 0.13 meV per atom in nine of ten, but about one magnetic run in fifty ended in another state."}}, "run_times": {"relaxation_and_ground_state": ["The learned potential PET-MAD, first guess at the structure, which DFT may not use (14 atoms): 11 s on 4 vCPUs (AMD EPYC).", "r²SCAN+rVV10 single point (14 atoms, 24 k-points, spin-polarised): 26 s on 4 vCPUs (Intel Xeon).", "r²SCAN+rVV10 single point (14 atoms, 96 k-points): 7 s on 16 vCPUs (AMD EPYC).", "r²SCAN+rVV10 relaxation (14 atoms, 24 k-points, 7 steps): 15 s on 16 vCPUs (Intel Xeon).", "r²SCAN+rVV10 single point with band energies, 3 runs (14 atoms, 24 k-points): from 5 s (bands at 20 k-points) to 15 s (bands at 31 k-points) on 16 vCPUs, summing to 30 s.", "Together these used 16 vCPU-minutes."]}}